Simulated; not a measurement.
{"formula": "Mo3Pt", "space_group": "Pm-3n", "property": "lattice thermal conductivity", "of": {"temperature_K": 600}, "method": {"name": "the phonons' Boltzmann equation with three-phonon, four-phonon and isotope scattering but none by electrons, and wave-like tunnelling between branches, on forces from r²SCAN", "program": "The DFT code, phono3py 4.13 and FourPhonon 1.3, with our own scripts for the force constants", "known_error": "In our test on six metals, against the lattice's part in published calculations that have the electrons' scattering, three came within 15% and three were about 2 to 4 times too high, and four carbides and nitrides that we checked for their high values were 4 to 9 times too high."}, "notes": ["The conductivity is a mean over directions, for the perfect lattice as it is at 0 K, whether or not that survives to this temperature.", "The force constants were fitted to the forces in 62 randomly displaced supercells, without the long-range forces of Born charges, which need a gap.", "In r²SCAN the crystal has no gap, or one of under 0.1 eV. Heat that electrons carry, which is most of a good metal's, is left out, and so is their scattering of phonons. In our test, InAs, InSb and black phosphorus, whose calculated gaps are under 0.1 eV, came within 13% of their measured conductivities. Cu, TiC and θ-TaN came within 15% of the lattice's part in published calculations that have that scattering, but W was 4 times as high. Al was about 2 to 3.5 times as high as published even without it. TiN, HfN, TaC and NbC, which were checked for their high values, were 4 to 9 times as high as published lattice parts.", "The strongest bonds set the cubic forces' share, which says little of a loosely held atom.", "The carriers' medians are weighted by the heat that each mode carries, and that of the free path needn't be the product of the other two. These medians follow whichever modes still carry the heat, so more scattering can raise them.", "Branches are counted from the lowest at each wavevector.", "The phonons' mesh has 1,331 wavevectors, and a listed mode's share of the heat is that of all its equivalent wavevectors together. The modes nearest Γ also stand for the longer waves that the mesh misses, so their shares, and those of the lowest frequencies, depend on the mesh.", "Tunnelling between branches is in the conductivity, and is left out of the shares of the heat and of the medians. Tunnelling isn't calculated again for any figure in grains, with one isotope or without four-phonon scattering.", "The grains' walls are taken to scatter every phonon.", "The heat capacity and the diffusivity too are the vibrations' alone.", "The supercells' electrons are smeared by 0.2 eV, which weakens any anomaly that comes from the Fermi surface.", "Wavevectors q are in the reciprocal axes of the conventional cell.", "The values leave out spin–orbit coupling."], "caution": "Some of these results are doubtful; see the notes after them.", "structure": {"cell": {"a": 4.985}, "sites": [["Mo", "6c", 0.25, 0, 0.5], ["Pt", "2a", 0, 0, 0]], "relaxed_in": "r²SCAN", "starting_structure": "a calculated one from the Materials Project"}, "values": {"conductivity_W_per_m_K": 5.4, "isotopically_pure_conductivity_W_per_m_K": 5.6, "conductivity_in_100_nm_grains_W_per_m_K": 4.4, "lattice_thermal_diffusivity_mm2_per_s": 2.1, "isochoric_heat_capacity_MJ_per_m3_K": 2.64, "heat_carriers": {"median_free_path_nm": 11, "median_speed_km_per_s": 2.3, "median_lifetime_ps": 4.7, "percent_of_heat_capacity_that_carries_half_the_heat": 2.7}, "frequency_below_which_heat_is_carried_cm-1": {"50%": 75, "90%": 193}, "percent_of_heat_by_frequency_cm-1": {"0 to 50": 33, "50 to 75": 16, "75 to 100": 15, "100 to 125": 6, "125 to 150": 6, "150 to 175": 11, "175 to 200": 4, "200 to 225": 5, "over 225": 3}, "percent_of_heat_by_branch": {"1": 14, "2": 17, "3": 24, "4": 4, "5": 4, "6": 4, "7 to 24": 32}, "modes_that_carry_the_most_heat": [{"branch": 3, "at": "q = (1/11, 1/11, 0)", "equivalent_wavevectors": 12, "frequency_cm-1": 47, "speed_km_per_s": 5.2, "lifetime_ps": 24, "percent_of_heat": 6.0}, {"branch": 3, "at": "q = (1/11, 0, 0)", "equivalent_wavevectors": 6, "frequency_cm-1": 38, "speed_km_per_s": 6.1, "lifetime_ps": 27, "percent_of_heat": 5.8}, {"branch": 3, "at": "q = (1/11, 1/11, 1/11)", "equivalent_wavevectors": 8, "frequency_cm-1": 53, "speed_km_per_s": 4.7, "lifetime_ps": 26, "percent_of_heat": 3.2}, {"branch": 2, "at": "q = (2/11, 1/11, 0)", "equivalent_wavevectors": 24, "frequency_cm-1": 40, "speed_km_per_s": 4.0, "lifetime_ps": 12, "percent_of_heat": 2.9}, {"branch": 2, "at": "q = (1/11, 1/11, 0)", "equivalent_wavevectors": 12, "frequency_cm-1": 31, "speed_km_per_s": 3.5, "lifetime_ps": 24, "percent_of_heat": 2.8}, {"branch": 3, "at": "q = (2/11, 1/11, 0)", "equivalent_wavevectors": 24, "frequency_cm-1": 75, "speed_km_per_s": 5.0, "lifetime_ps": 7.1, "percent_of_heat": 2.6}, {"branch": 3, "at": "q = (2/11, 1/11, 1/11)", "equivalent_wavevectors": 24, "frequency_cm-1": 77, "speed_km_per_s": 4.5, "lifetime_ps": 8.4, "percent_of_heat": 2.5}, {"branch": 2, "at": "q = (2/11, 1/11, 1/11)", "equivalent_wavevectors": 24, "frequency_cm-1": 43, "speed_km_per_s": 3.2, "lifetime_ps": 10, "percent_of_heat": 1.5}], "heat_capacity_weighted_anharmonic_linewidth_percent_of_frequency": 1.7, "cubic_forces_at_classical_thermal_displacements_percent_of_harmonic": 20, "four_phonon_percent_of_heat_carrying_phonons_scattering": 8, "tunnelling_percent_of_conductivity": 9}, "ground_state": {"method": "r²SCAN", "program": "dft", "energy_above_hull_meV_per_atom": 70, "magnetic_order": "none"}, "notes_on_the_results": {"notes": ["The conductivity would be 8% higher without four-phonon scattering, and 1% lower in the relaxation-time approximation.", "Our own correction for the longest sound waves, which phono3py's mesh samples poorly, gives 8% of the conductivity.", "The fitted force constants give no imaginary phonon.", "Its harmonic spectrum, by frozen waves, leaves it unsettled whether any mode is imaginary. The lowest came out at 6i cm⁻¹ at X.", "The remaining notes are on the crystal's structure and ground state.", "Learned potentials relaxed some other structures of this formula and put them higher, and DFT didn't calculate them, so one may still be lower."]}, "run_times": {"this_property": ["Drawing of randomly displaced supercells: 1 s on 4 vCPUs (AMD EPYC).", "r²SCAN single point, 66 runs: from 12 s (24 atoms, 48 k-points) to 61 s (24 atoms, 100 k-points) on 16 vCPUs, summing to 31 min.", "phono3py and FourPhonon, phonon Boltzmann transport with three-phonon scattering and randomly sampled four-phonon processes, after a fit of force constants to given forces (8 atoms, 1,331 three-phonon q-points): 85 s on 16 vCPUs (AMD EPYC).", "Together these used 8.5 vCPU-hours."]}}